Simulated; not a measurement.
{"series": "Si3H8* → SiH3SiH2SiH2* + H* on PtSi(011)", "what_changes": "the layer that covers the face", "about": "These values are gathered from the members' own records, and the series may have further members that aren't given here. A pair of members is compared in the methods that have both. The methods disagree on it if two put it in opposite orders, each by more than any stated margin, and it's otherwise too close to tell if one is within that margin. Signs are counted likewise. A percentage is null where the mean size is within the margin. Agreement between methods doesn't show that they're right.", "quantities": [{"quantity": "the top above the free molecule, in eV", "methods_and_checks": ["Plane-wave PAW DFT. rev-vdW-DF2 made the structures and vibrations, from starts that learned potentials proposed, and r²SCAN+rVV10, optB88-vdW and RPBE are single points on those structures. optB88-vdW is close kin to rev-vdW-DF2, so their agreement shows little. RPBE has no dispersion, so it binds large fragments too weakly, to the slab and to each other. A star marks what is adsorbed. Energies are electronic, with no zero-point energy unless they say so. PET-MAD ran with D3 dispersion. A covered cell keeps its whole layer, and no barrier to getting through that is counted. Against 15 barriers of small molecules on Ru, Rh, Ir and NiAl, derived from measurements (three are those of functionals that match molecular beams, one of them RPBE), the mean absolute error was 0.41 eV (46% of the mean size) in rev-vdW-DF2, 0.50 (55%) in r²SCAN+rVV10, 0.35 (39%) in optB88-vdW and 0.16 (18%) in RPBE. On average rev-vdW-DF2 put the 7 from the gas 0.56 eV (77%) too low, the 5 splittings on the surface 0.29 eV (31%) too low and the 3 recombinations 0.28 eV (22%) too high. In rev-vdW-DF2, 29 differences between them of over 0.2 eV (0.87 on average) were 58% off, and 86% had the right sign. So rev-vdW-DF2 missed our pass mark (0.2 eV and 25%, with differences under 50% off and 85% right in sign). RPBE met it. Trends between faces are barely tested. No measured case had a halogen, a precursor or a large ligand, or was on Mo or a silicide. That check is of clean faces. Among spectators only two values were checked, water's binding among O on Ru and CO's barrier to burning among O on Rh (with 0.44 of a layer, against the measured 0.5), and the mean absolute error was 0.18 eV (20% of the mean size) in rev-vdW-DF2, 0.33 (37%) in r²SCAN+rVV10, 0.18 (21%) in optB88-vdW and 0.27 (30%) in RPBE. These are too few for a pass."], "members": [{"member": "none", "rev-vdW-DF2": -0.2, "r²SCAN+rVV10": -0.33, "optB88-vdW": -0.22, "RPBE": 0.72}, {"member": "CH2CHCH2*, 6 in the cell, or 3.8 a nm²", "note": "Its own record lists doubts.", "rev-vdW-DF2": 0.25, "r²SCAN+rVV10": 0.22, "optB88-vdW": 0.2, "RPBE": 1.75}, {"member": "CH3*, 6 in the cell, or 3.8 a nm²", "note": "Its own record lists doubts.", "rev-vdW-DF2": -0.14, "r²SCAN+rVV10": -0.25, "optB88-vdW": -0.19, "RPBE": 1.05}, {"member": "PF3*, 7 in the cell, or 4.4 a nm²", "note": "The saddle's mode hardly changes the reacting Si–H distance, so it's mainly another motion, such as a turn, a slide or an approach to the slab. Its own record lists doubts. ", "r²SCAN+rVV10": -0.1, "optB88-vdW": -0.1, "RPBE": 1.4}, {"member": "F*, 8 in the cell, or 5.1 a nm²", "note": "Its own record lists doubts.", "rev-vdW-DF2": -0.13, "r²SCAN+rVV10": -0.2, "optB88-vdW": -0.17, "RPBE": 1.24}, {"member": "Cl*, 10 in the cell, or 6.3 a nm²", "note": "Its own record lists doubts.", "rev-vdW-DF2": 0.47, "r²SCAN+rVV10": 0.48, "optB88-vdW": 0.4, "RPBE": 2.06}, {"member": "Si*, 25 in the cell, or 15.8 a nm²", "note": "Its own record lists doubts.", "rev-vdW-DF2": 0.15, "r²SCAN+rVV10": 0.18, "optB88-vdW": 0.12, "RPBE": 1.06}]}]}